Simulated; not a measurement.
{"formula": "Ni2SeS3", "space_group": "P-3m1", "property": "relaxed structure and formation energy", "method": {"name": "r²SCAN+rVV10", "program": "dft", "known_error": "On layered crystals in our tests, it missed measured formation enthalpies by 0.08 eV per atom and volumes by 1.9% on average. Its competing phases and elements may have used any of our builds. Put on one zero, their energies agreed within 0.13 meV per atom in nine of ten, but about one magnetic run in fifty ended in another state."}, "notes": ["A learned potential took the relaxation's first steps, and DFT finished it. No distortion of lower symmetry was looked for, except any that an order of spins or orbitals brings, so the crystal may be unstable against one.", "The hull is built from a list of measured and predicted phases of these elements, in the same method. Most of those were relaxed by a learned potential and then loosely by DFT, which in a few left the potential's cell as it was.", "In our tests the cohesive energies of 22 transition metals missed by 0.4 eV per atom on average, and a compound carries its elements' errors in proportion.", "The states at the Fermi level are averaged over about 0.1 eV.", "A label such as Ni1 counts that element's sites, in the structure's order.", "Our list of phases has no other structure of this formula, so none was compared."], "structure": {"cell": {"a": 6.787, "c": 4.869}, "sites": [["Ni", "1a", 0, 0, 0], ["Ni", "3e", 0.5, 0, 0], ["Se", "2d", "1/3", "2/3", 0.2801], ["S", "6i", 0.1688, 0.8312, 0.7712]], "relaxed_in": "r²SCAN+rVV10", "before_relaxation": {"source": "a calculated one from the Alexandria database", "space_group": "P-3m1", "cell": {"a": 6.886, "c": 4.829}, "sites": [["Ni", "1a", 0, 0, 0], ["Ni", "3e", 0.5, 0, 0], ["Se", "2d", "1/3", "2/3", 0.2871], ["S", "6i", 0.1697, 0.8303, 0.7735]]}}, "values": {"formation_energy_eV_per_atom": -0.346, "energy_above_hull_meV_per_atom": 85, "cohesive_energy_eV_per_atom": 3.97, "band_gap_eV": 0.0, "states_at_fermi_level_per_eV_per_atom": 0.41, "unenhanced_sommerfeld_coefficient_mJ_per_K2_per_mol_of_atoms": 0.97, "density_g_per_cm3": 5.0, "volume_Å3_per_atom": 16.19, "magnetic_order": "none", "kind_of_order_is_decided_in_this_method": false, "list_of_orders": [{"order": "parallel spins (0.2 μB on Ni)", "energy_meV_per_magnetic_atom": -1.1}, {"order": "no moments", "energy_meV_per_magnetic_atom": 0}], "dimensions_of_bonding": 2, "is_polar": false, "nearest_neighbours_Å": {"Ni–S": 2.24, "Ni–Se": 2.39}, "neighbours": {"Ni1": "6 S at 2.28 Å [NiS₆ octahedron, angles 82 to 98°]", "Ni2": "4 S at 2.24 Å and 2 Se at 2.39 Å [NiS₄Se₂ octahedron, angles 83 to 97°]", "Se": "3 Ni at 2.39 Å", "S": "3 Ni (2 at 2.24 and 1 at 2.28 Å)"}, "shortest_distances_of_other_pairs_Å": {"Ni–Ni": 3.39}, "lowest_mixture_of_other_formulas": [{"formula": "NiS2", "space_group": "Pa-3", "share_of_atoms": 0.75, "formation_energy_eV_per_atom": -0.46, "structure_is_from": "the Materials Project"}, {"formula": "NiSe2", "space_group": "Pa-3", "share_of_atoms": 0.25, "formation_energy_eV_per_atom": -0.346, "structure_is_from": "the Materials Project"}], "energy_above_that_mixture_meV_per_atom": 85}, "notes_on_the_results": {"notes": ["Through its 6 S, Ni1 shares edges with 6 Ni. Through its 2 Se and 4 S, Ni2 shares edges with 6 Ni.", "The strongest bonds, judged by their lengths, form layers, and the shortest contact between those is Se–S at 3.08 Å.", "The formation energy is relative to ferromagnetic fcc Ni, trigonal Se and orthorhombic S₈.", "No state is clearly lower than this one, of those found from ten collinear starts. The list's distances and energies, per Ni, are from rougher runs with fewer k-points, on the structure relaxed from parallel spins. With the two compared states relaxed and with the full k-points, this state lies 0.1 meV per Ni above parallel spins. That is so slight that the simpler state is shown by convention."]}, "run_times": {"relaxation_and_ground_state": ["The learned potential PET-OMat, first guess at the structure, which DFT may not use (12 atoms): 9 s on 4 vCPUs (Intel Xeon).", "r²SCAN+rVV10 single point, 5 runs (12 atoms): from 8 s (189 k-points, light settings) to 20 s (288 k-points, light settings) on 4 vCPUs (Intel Xeon), summing to 62 s.", "r²SCAN+rVV10 single point, 11 runs (spin-polarised, light settings): from 5 s (12 atoms, 189 k-points) to 54 s (24 atoms, 144 k-points) on 16 vCPUs (Intel Xeon), summing to 3.1 min.", "r²SCAN+rVV10 relaxation, 4 runs (12 atoms): from 11 s (576 k-points, 3 steps) to 28 s (243 k-points, spin-polarised, 7 steps) on 16 vCPUs (Intel Xeon), summing to 87 s.", "r²SCAN+rVV10 single point with band energies (12 atoms, 243 k-points, bands at 170 k-points): 17 s on 16 vCPUs (Intel Xeon).", "Together these used 83 vCPU-minutes."]}}